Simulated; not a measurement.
{"formula": "BaPd2F8", "space_group": "C2/m", "property": "altermagnetism and spin splitting", "method": {"name": "r²SCAN", "program": "dft", "known_error": "Its classing of a given order agreed with a second analysis for all 137 antiferromagnets in our tests, so it is as sure as the calculated order and structure."}, "notes": ["The remaining notes are on the crystal's structure and ground state.", "r²SCAN can choose the wrong magnetic order, or give one to a crystal that really has none."], "caution": "The crystal's structure or ground state is in some doubt; see the notes after the results.", "values": {"is_altermagnet": false, "largest_spin_moment_within_a_sphere_μB": 0.53}, "structure": {"cell": {"a": 9.693, "b": 8.212, "c": 4.459, "beta": 102.21}, "sites": [["Ba", "2a", 0, 0, 0], ["Pd", "4i", 0.381, 0, 0.7084], ["F", "4i", 0.1762, 0, 0.6324], ["F", "4i", 0.4045, 0, 0.2179], ["F", "8j", 0.1159, 0.2664, 0.2796]], "relaxed_in": "r²SCAN", "starting_structure": "a calculated one from the Alexandria database"}, "ground_state": {"method": "r²SCAN", "program": "dft", "energy_above_hull_meV_per_atom": 106, "magnetic_order": "antiferromagnetic"}, "notes_on_the_results": {"notes": ["In the calculated order, spins are parallel out to 3.09 Å, and opposed in all of the Pd–Pd pairs at 3.25 Å and in all at 4.46 Å. The real crystal's pattern can be another.", "It isn't an altermagnet, since a translation takes one spin's atoms to the other's, which makes the two spins' bands the same at every k-point. None of the orders that were searched is one.", "The remaining notes are on the crystal's structure and ground state.", "Without a U, the gap in r²SCAN of a compound with moments on an open d shell can be several times too narrow."]}}